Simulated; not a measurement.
{"formula": "Ti4CSb2N", "space_group": "P-3m1", "property": "relaxed structure and formation energy", "method": {"name": "r²SCAN", "program": "dft", "known_error": "On compounds other than oxides and halides in our tests, it missed measured formation enthalpies by 0.06 eV per atom and volumes by 1.6% on average. Its competing phases and elements may have used any of our builds. Put on one zero, their energies agreed within 0.13 meV per atom in nine of ten, but about one magnetic run in fifty ended in another state."}, "notes": ["A learned potential took the relaxation's first steps, and DFT finished it. No distortion of lower symmetry was looked for, except any that an order of spins or orbitals brings, so the crystal may be unstable against one.", "The values with spin–orbit coupling rest on a further run, with no atom moved. All the others leave it out.", "The hull is built from a list of measured and predicted phases of these elements, in the same method. Most of those were relaxed by a learned potential and then loosely by DFT, which in a few left the potential's cell as it was.", "In our tests the cohesive energies of 22 transition metals missed by 0.4 eV per atom on average, and a compound carries its elements' errors in proportion.", "The states at the Fermi level are averaged over about 0.1 eV.", "A label such as Ti1 counts that element's sites, in the structure's order.", "Our list of phases has no other structure of this formula, so none was compared."], "structure": {"cell": {"a": 3.25, "c": 12.858}, "sites": [["Ti", "2d", "1/3", "2/3", 0.0842], ["Ti", "2d", "1/3", "2/3", 0.4218], ["C", "1a", 0, 0, 0], ["Sb", "2d", "1/3", "2/3", 0.7463], ["N", "1b", 0, 0, 0.5]], "relaxed_in": "r²SCAN", "before_relaxation": {"source": "a calculated one from the Open Quantum Materials Database", "space_group": "P-3m1", "cell": {"a": 3.249, "c": 12.946}, "sites": [["Ti", "2d", "1/3", "2/3", 0.0833], ["Ti", "2d", "1/3", "2/3", 0.4222], ["C", "1a", 0, 0, 0], ["Sb", "2d", "1/3", "2/3", 0.7467], ["N", "1b", 0, 0, 0.5]]}}, "values": {"formation_energy_eV_per_atom": -0.962, "energy_above_hull_meV_per_atom": 74, "cohesive_energy_eV_per_atom": 5.49, "band_gap_eV": 0.0, "states_at_fermi_level_per_eV_per_atom": 0.49, "unenhanced_sommerfeld_coefficient_mJ_per_K2_per_mol_of_atoms": 1.15, "density_g_per_cm3": 6.51, "volume_Å3_per_atom": 14.7, "magnetic_order": "none", "formation_energy_with_spin_orbit_eV_per_atom": -0.962, "band_gap_with_spin_orbit_eV": 0.0, "states_at_fermi_level_with_spin_orbit_per_eV_per_atom": 0.49, "dimensions_of_bonding": 3, "is_polar": false, "nearest_neighbours_Å": {"Ti–N": 2.13, "Ti–C": 2.17, "Ti–Sb": 2.86}, "neighbours": {"Ti1": "3 C at 2.17 Å, 9 Ti (3 at 2.87 and 6 at 3.25 Å) and 3 Sb at 2.88 Å", "Ti2": "3 N at 2.13 Å, 9 Ti (3 at 2.75 and 6 at 3.25 Å) and 3 Sb at 2.86 Å", "C": "6 Ti at 2.17 Å [CTi₆ octahedron, angles 83 to 97°]", "Sb": "6 Ti (3 at 2.86 and 3 at 2.88 Å) and 6 Sb at 3.25 Å", "N": "6 Ti at 2.13 Å [NTi₆ octahedron, angles 80 to 100°]"}, "lowest_mixture_of_other_formulas": [{"formula": "TiSb", "space_group": "P6_3/mmc", "share_of_atoms": 0.5, "formation_energy_eV_per_atom": -0.567, "structure_is_from": "the Materials Project"}, {"formula": "Ti2CN", "space_group": "I4_1/amd", "share_of_atoms": 0.5, "formation_energy_eV_per_atom": -1.506, "structure_is_from": "our own calculations"}], "energy_above_that_mixture_meV_per_atom": 74}, "notes_on_the_results": {"notes": ["Through its 3 C, Ti1 shares edges with 3 Ti, and corners with 9 Ti (Ti–C–Ti 97 to 180°). Through its 3 N, Ti2 shares edges with 3 Ti, and corners with 9 Ti (Ti–N–Ti 100 to 180°). That count leaves out Sb.", "The formation energy is relative to ω-Ti (lower in r²SCAN than its usual form), graphite, rhombohedral Sb and N₂ molecules.", "No lower state came from starting with parallel or opposed spins."]}, "run_times": {"relaxation_and_ground_state": ["The learned potential PET-MAD, first guess at the structure, which DFT may not use (8 atoms): 18 s on 4 vCPUs (AMD EPYC).", "r²SCAN single point, 10 runs (8 atoms): from 7 s (288 k-points, light settings) to 17 s (288 k-points, spin-polarised, light settings) on 4 vCPUs (AMD EPYC), summing to 2.2 min.", "r²SCAN single point (16 atoms, 144 k-points, spin-polarised, light settings): 11 s on 16 vCPUs (AMD EPYC).", "r²SCAN relaxation, 2 runs (8 atoms): 9 s (432 k-points, 6 steps) and 11 s (900 k-points, 4 steps) on 16 vCPUs (AMD EPYC).", "r²SCAN single point with band energies (8 atoms, 432 k-points, bands at 221 k-points): 7 s on 16 vCPUs (AMD EPYC).", "r²SCAN single point with density of states (8 atoms, 225 k-points, 1,800-point k-mesh for the density of states): 14 s on 4 vCPUs (AMD EPYC).", "r²SCAN+SOC single point with density of states (8 atoms, 225 k-points, 1,800-point k-mesh for the density of states): 17 s on 16 vCPUs (AMD EPYC).", "Together these used 25 vCPU-minutes."]}}